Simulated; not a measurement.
{"material": "β-Al₁.₅In₀.₅O₃/β-Al₀.₅Ga₁.₅O₃ on β-Ga₂O₃(001)", "family": "junctions of β-Ga₂O₃'s alloys", "design": {"substrate": "beta-Ga2O3", "face": "001", "first": "beta-Al1.5In0.5O3", "second": "beta-Al0.5Ga1.5O3"}, "junction": "β-Al₁.₅In₀.₅O₃/β-Al₀.₅Ga₁.₅O₃ on β-Ga₂O₃(001)", "structure": "β-gallia", "substrate": "β-Ga₂O₃", "face": "(001)", "method": {"program": "dft", "version": "0.2.0 for most permittivities and relaxations of superlattices", "settings": "PAW at 520 eV. Each layer is relaxed in r²SCAN as a strained bulk crystal. Its band edges are those of a dielectric-dependent hybrid, which is PBE0 with its share of exact exchange set once to the inverse of the layer's electronic permittivity in r²SCAN. r²SCAN adds the shifts from a finer k-mesh and from spin–orbit coupling. The potentials at the atoms of an r²SCAN superlattice line up the two layers, whose middles are held while the interfaces relax, and the barriers are the mean of its two interfaces'."}, "check_against_measurements": {"summary": "The barrier for electrons was compared with 10 measured junctions of β-(Al,Ga)₂O₃ on β-Ga₂O₃ (Bhuiyan et al., 2020, 2021 and 2023; Wakabayashi et al., 2018), each a valence offset from photoemission plus measured gaps, with up to 52% Al, which was rounded to eighths. Its mean error was 0.07 eV in a value and 0.12 eV in a change between two junctions, but nine of the ten come from one laboratory and are uncertain by 0.15 to 0.2 eV, and four are on (100), which isn't offered here since its calculated value depends by up to 0.2 eV on where the alloy's cell is cut. The barrier for holes, on which the type of alignment rests, failed its check, and the face's effect, alloys with In or more Al, other substrates and the gaps are unchecked.", "properties": {"barrier for electrons": {"bar": "met", "least_change_taken_as_resolved": "0.2 eV"}}, "failed": {"barrier for holes": "an error in a change of 0.133 eV, against a bar of 0.06 and 0.125 for predicting no change"}}, "warnings": "An alloy is one small ordered cell, the interfaces are undoped, and the atoms don't vibrate. Whether a layer could be grown, or would relax its strain, separate or take another structure, is untested.", "definitions": "The barrier for electrons is the second layer's conduction edge less the first's, and that for holes is the first's valence edge less the second's. Of the four methods, the last is the result, and the only one that the check against measurements speaks of. The substrate only sets the lattice in the plane. Strain is positive under tension, against a lattice that in an alloy is interpolated linearly between calculated ones.", "barriers_from_the_first_layer_into_the_second_eV": {"r²SCAN": {"electrons": -0.388, "holes": -0.072}, "HSE06": {"electrons": -0.289, "holes": -0.104}, "dielectric-dependent hybrid": {"electrons": -0.393, "holes": -0.322}, "that hybrid with spin–orbit coupling": {"electrons": -0.394, "holes": -0.323}}, "calculated_alignment": "straddling (type I)", "layers": [{"material": "β-Al₁.₅In₀.₅O₃", "is_an_ordered_model_of_an_alloy": true, "strains_along_the_cell_vectors_in_the_plane_percent": [-0.24, 0.13], "principal_strains_in_the_plane_percent": [-0.24, 0.13], "strain_along_the_growth_percent": 0.71, "mean_bonds_A": {"In–O": 2.14, "Al–O": 1.969, "Al–O in tetrahedra": 1.774}, "electronic_permittivity_r2scan": 3.22, "share_of_exact_exchange": 0.311, "orbitals_of_the_edges_r2scan": {"valence": {"O 2p": 0.969, "Al 3p": 0.02}, "conduction": {"O 2s": 0.283, "O 2p": 0.092, "In 5s": 0.323, "In 5p": 0.02, "Al 3s": 0.275, "Al 3p": 0.008}}, "gap_eV": {"r²SCAN": 3.691, "HSE06": 4.75, "dielectric-dependent hybrid": 6.106, "that hybrid with spin–orbit coupling": 6.107}, "structure_before_relaxing_A": {"symbols": ["O", "O", "O", "O", "O", "O", "O", "O", "O", "O", "O", "O", "In", "Al", "In", "Al", "Al", "Al", "Al", "Al"], "cell": [[12.254, 0.0, 0.0], [0.0, 3.039, 0.0], [-1.300396, 0.0, 5.625467]], "positions": [[1.878866, 0.0, 0.618801], [8.005866, 1.5195, 0.618801], [5.743782, 0.0, 1.445745], [11.870782, 1.5195, 1.445745], [9.565785, 0.0, 2.458329], [3.438785, 1.5195, 2.458329], [1.387819, 0.0, 3.167138], [7.514819, 1.5195, 3.167138], [5.209822, 0.0, 4.179722], [-0.917178, 1.5195, 4.179722], [9.074737, 0.0, 5.006666], [2.947737, 1.5195, 5.006666], [7.679316, 0.0, 1.766397], [1.552316, 1.5195, 1.766397], [3.274288, 0.0, 3.859071], [9.401288, 1.5195, 3.859071], [10.884559, 0.0, 1.153221], [4.757559, 1.5195, 1.153221], [0.069045, 0.0, 4.472247], [6.196045, 1.5195, 4.472247]]}, "structure_after_relaxing_A": {"symbols": ["O", "O", "O", "O", "O", "O", "O", "O", "O", "O", "O", "O", "In", "Al", "In", "Al", "Al", "Al", "Al", "Al"], "cell": [[12.254, 0.0, 0.0], [0.0, 3.039, 0.0], [-1.246663, 0.0, 5.663421]], "positions": [[1.683482, 0.0, 0.548775], [8.047202, 1.5195, 0.525741], [5.556255, 0.0, 1.445821], [11.84022, 1.5195, 1.429477], [9.773254, 0.0, 2.567718], [3.308078, 1.5195, 2.236022], [1.234083, 0.0, 3.095703], [7.699259, 1.5195, 3.427398], [5.451082, 0.0, 4.217599], [-0.832883, 1.5195, 4.233943], [9.323855, 0.0, 5.114646], [2.960135, 1.5195, 5.13768], [7.696657, 0.0, 1.880711], [1.418769, 1.5195, 1.678308], [3.31068, 0.0, 3.78271], [9.588568, 1.5195, 3.985113], [10.962471, 0.0, 1.193935], [4.691113, 1.5195, 1.126756], [0.044866, 0.0, 4.469486], [6.316225, 1.5195, 4.536665]]}}, {"material": "β-Al₀.₅Ga₁.₅O₃", "is_an_ordered_model_of_an_alloy": true, "strains_along_the_cell_vectors_in_the_plane_percent": [0.92, 1.06], "principal_strains_in_the_plane_percent": [0.92, 1.06], "strain_along_the_growth_percent": -0.59, "mean_bonds_A": {"Al–O": 1.951, "Ga–O": 1.999, "Ga–O in tetrahedra": 1.849}, "electronic_permittivity_r2scan": 3.57, "share_of_exact_exchange": 0.28, "orbitals_of_the_edges_r2scan": {"valence": {"O 2p": 0.985, "Ga 3d": 0.01}, "conduction": {"O 2s": 0.305, "O 2p": 0.045, "Al 3s": 0.077, "Ga 4s": 0.563, "Ga 4p": 0.009}}, "gap_eV": {"r²SCAN": 3.231, "HSE06": 4.358, "dielectric-dependent hybrid": 5.39, "that hybrid with spin–orbit coupling": 5.391}, "structure_before_relaxing_A": {"symbols": ["O", "O", "O", "O", "O", "O", "O", "O", "O", "O", "O", "O", "Al", "Ga", "Al", "Ga", "Ga", "Ga", "Ga", "Ga"], "cell": [[12.254, 0.0, 0.0], [0.0, 3.039, 0.0], [-1.37286, 0.0, 5.559952]], "positions": [[1.870895, 0.0, 0.611595], [7.997895, 1.5195, 0.611595], [5.725159, 0.0, 1.428908], [11.852159, 1.5195, 1.428908], [9.534118, 0.0, 2.429699], [3.407118, 1.5195, 2.429699], [1.347022, 0.0, 3.130253], [7.474022, 1.5195, 3.130253], [5.155981, 0.0, 4.131044], [-0.971019, 1.5195, 4.131044], [9.010245, 0.0, 4.948357], [2.883245, 1.5195, 4.948357], [7.656562, 0.0, 1.745825], [1.529562, 1.5195, 1.745825], [3.224578, 0.0, 3.814127], [9.351578, 1.5195, 3.814127], [10.869704, 0.0, 1.13979], [4.742704, 1.5195, 1.13979], [0.011436, 0.0, 4.420162], [6.138436, 1.5195, 4.420162]]}, "structure_after_relaxing_A": {"symbols": ["O", "O", "O", "O", "O", "O", "O", "O", "O", "O", "O", "O", "Al", "Ga", "Al", "Ga", "Ga", "Ga", "Ga", "Ga"], "cell": [[12.254, 0.0, 0.0], [0.0, 3.039, 0.0], [-1.407166, 0.0, 5.559768]], "positions": [[1.867598, 0.0, 0.611513], [7.915842, 1.5195, 0.636175], [5.770689, 0.0, 1.440242], [11.859585, 1.5195, 1.445513], [9.446113, -0.0, 2.381361], [3.41795, 1.5195, 2.460715], [1.400721, 0.0, 3.178407], [7.428883, 1.5195, 3.099052], [5.076145, -0.0, 4.119525], [-1.012752, 1.5195, 4.114254], [8.979236, -0.0, 4.948254], [2.930992, 1.5195, 4.923593], [7.609918, -0.0, 1.73803], [1.535847, 1.5195, 1.765128], [3.236915, 0.0, 3.821738], [9.310986, 1.5195, 3.79464], [10.857076, 0.0, 1.156322], [4.765318, 1.5195, 1.150138], [-0.010243, 0.0, 4.403445], [6.081516, 1.5195, 4.40963]]}}], "superlattice": {"thicknesses_A": {"β-Al₀.₅Ga₁.₅O₃": 13.9, "β-Al₁.₅In₀.₅O₃": 14.2}, "atoms_held": [1, 4, 7, 10, 13, 16, 19, 21, 23, 25, 26, 28, 31, 34, 37, 39, 41, 44, 46, 48, 51, 53, 54, 56, 58, 60, 63, 66, 69, 72, 75, 78, 80, 82, 85, 88, 91, 93, 95, 98], "structure_before_relaxing_A": {"symbols": ["O", "O", "O", "O", "O", "O", "O", "O", "O", "O", "O", "O", "O", "O", "O", "O", "O", "O", "O", "O", "O", "O", "O", "O", "O", "O", "O", "O", "O", "O", "Al", "Al", "Al", "Ga", "Ga", "Ga", "Al", "Al", "Ga", "Ga", "Ga", "Ga", "Ga", "Ga", "Ga", "Ga", "Ga", "Ga", "Ga", "Ga", "O", "O", "O", "O", "O", "O", "O", "O", "O", "O", "O", "O", "O", "O", "O", "O", "O", "O", "O", "O", "O", "O", "O", "O", "O", "O", "O", "O", "O", "O", "In", "In", "Al", "Al", "In", "In", "In", "Al", "Al", "Al", "Al", "Al", "Al", "Al", "Al", "Al", "Al", "Al", "Al", "Al"], "cell": [[12.254, 0.0, 0.0], [0.0, 3.039, 0.0], [5.619428, 0.0, 28.057972]], "positions": [[1.867598, 0.0, 0.611513], [12.714432, 0.0, 6.171281], [11.307266, 0.0, 11.731049], [7.915842, 1.5195, 0.636175], [6.508676, 1.5195, 6.195943], [5.10151, 1.5195, 11.755711], [5.770689, 0.0, 1.440242], [4.363523, 0.0, 7.00001], [2.956357, 0.0, 12.559778], [11.859585, 1.5195, 1.445513], [10.452419, 1.5195, 7.005281], [9.045253, 1.5195, 12.565049], [9.446113, 0.0, 2.381361], [8.038947, 0.0, 7.941129], [6.631781, 0.0, 13.500897], [3.41795, 1.5195, 2.460715], [2.010784, 1.5195, 8.020483], [12.857618, 1.5195, 13.580251], [1.400721, 0.0, 3.178407], [12.247555, 0.0, 8.738175], [7.428883, 1.5195, 3.099052], [6.021717, 1.5195, 8.65882], [5.076145, 0.0, 4.119525], [3.668979, 0.0, 9.679293], [11.241248, 1.5195, 4.114254], [9.834082, 1.5195, 9.674022], [8.979236, 0.0, 4.948254], [7.57207, 0.0, 10.508022], [2.930992, 1.5195, 4.923593], [13.777826, 1.5195, 10.483361], [7.609918, 0.0, 1.73803], [6.202752, 0.0, 7.297798], [4.795586, 0.0, 12.857566], [1.535847, 1.5195, 1.765128], [12.382681, 1.5195, 7.324896], [10.975515, 1.5195, 12.884664], [3.236915, 0.0, 3.821738], [14.083749, 0.0, 9.381506], [9.310986, 1.5195, 3.79464], [7.90382, 1.5195, 9.354408], [10.857076, 0.0, 1.156322], [9.44991, 0.0, 6.71609], [8.042744, 0.0, 12.275858], [4.765318, 1.5195, 1.150138], [3.358152, 1.5195, 6.709906], [14.204986, 1.5195, 12.269674], [12.243757, 0.0, 4.403445], [10.836591, 0.0, 9.963213], [6.081516, 1.5195, 4.40963], [4.67435, 1.5195, 9.969398], [9.796235, 0.0, 17.279906], [8.549572, 0.0, 22.943327], [3.905955, 1.5195, 17.256872], [14.913292, 1.5195, 22.920293], [13.669008, 0.0, 18.176952], [12.422345, 0.0, 23.840373], [7.698973, 1.5195, 18.160608], [6.45231, 1.5195, 23.824029], [5.632007, 0.0, 19.298849], [16.639344, 0.0, 24.96227], [11.420831, 1.5195, 18.967153], [10.174168, 1.5195, 24.630574], [10.593499, 0.0, 14.163413], [9.346836, 0.0, 19.826834], [8.100173, 0.0, 25.490255], [4.804675, 1.5195, 14.495108], [15.812012, 1.5195, 20.158529], [14.565349, 1.5195, 25.82195], [14.810498, 0.0, 15.285309], [13.563835, 0.0, 20.94873], [12.317172, 0.0, 26.612151], [8.526533, 1.5195, 15.301653], [7.27987, 1.5195, 20.965074], [6.033207, 1.5195, 26.628495], [6.429271, 0.0, 16.182356], [5.182608, 0.0, 21.845777], [16.189945, 0.0, 27.509198], [12.319551, 1.5195, 16.20539], [11.072888, 1.5195, 21.868811], [9.826225, 1.5195, 27.532232], [15.80941, 0.0, 18.611842], [14.562747, 0.0, 24.275263], [9.531522, 1.5195, 18.409439], [8.284859, 1.5195, 24.07286], [12.670096, 0.0, 14.85042], [11.423433, 0.0, 20.513841], [10.17677, 0.0, 26.177262], [6.693984, 1.5195, 15.052823], [5.447321, 1.5195, 20.716244], [16.454658, 1.5195, 26.379665], [6.821224, 0.0, 17.925066], [5.574561, 0.0, 23.588487], [12.803866, 1.5195, 17.857887], [11.557203, 1.5195, 23.521308], [9.404282, 0.0, 15.537196], [8.157619, 0.0, 21.200617], [6.910956, 0.0, 26.864038], [3.421641, 1.5195, 15.604375], [14.428978, 1.5195, 21.267796], [13.182315, 1.5195, 26.931217]]}, "structure_after_relaxing_A": {"symbols": ["O", "O", "O", "O", "O", "O", "O", "O", "O", "O", "O", "O", "O", "O", "O", "O", "O", "O", "O", "O", "O", "O", "O", "O", "O", "O", "O", "O", "O", "O", "Al", "Al", "Al", "Ga", "Ga", "Ga", "Al", "Al", "Ga", "Ga", "Ga", "Ga", "Ga", "Ga", "Ga", "Ga", "Ga", "Ga", "Ga", "Ga", "O", "O", "O", "O", "O", "O", "O", "O", "O", "O", "O", "O", "O", "O", "O", "O", "O", "O", "O", "O", "O", "O", "O", "O", "O", "O", "O", "O", "O", "O", "In", "In", "Al", "Al", "In", "In", "In", "Al", "Al", "Al", "Al", "Al", "Al", "Al", "Al", "Al", "Al", "Al", "Al", "Al"], "cell": [[12.254, 0.0, 0.0], [0.0, 3.039, 0.0], [5.619428, 0.0, 28.057972]], "positions": [[1.772059, -0.0, 0.504497], [12.714432, 0.0, 6.171281], [11.246519, -0.0, 11.730968], [7.942597, 1.5195, 0.656038], [6.508676, 1.5195, 6.195943], [5.149874, 1.5195, 11.803122], [5.810719, 0.0, 1.454521], [4.363523, 0.0, 7.00001], [3.036626, 0.0, 12.617553], [11.844837, 1.5195, 1.483939], [10.452419, 1.5195, 7.005281], [8.980026, 1.5195, 12.511072], [9.462113, 0.0, 2.384607], [8.038947, 0.0, 7.941129], [6.696133, -0.0, 13.618927], [3.391953, 1.5195, 2.457313], [2.010784, 1.5195, 8.020483], [12.86612, 1.5195, 13.410398], [1.392885, 0.0, 3.157033], [12.247555, 0.0, 8.738175], [7.440186, 1.5195, 3.114355], [6.021717, 1.5195, 8.65882], [5.067848, 0.0, 4.102844], [3.668979, 0.0, 9.679293], [11.238865, 1.5195, 4.140356], [9.834082, 1.5195, 9.674022], [8.979236, 0.0, 4.948254], [7.536024, -0.0, 10.499609], [2.930992, 1.5195, 4.923593], [13.804936, 1.5195, 10.479079], [7.644657, 0.0, 1.769119], [6.202752, 0.0, 7.297798], [4.898836, 0.0, 12.947464], [1.524263, 1.5195, 1.689509], [12.382681, 1.5195, 7.324896], [10.86984, 1.5195, 12.866559], [3.204698, -0.0, 3.819496], [14.083749, 0.0, 9.381506], [9.328571, 1.5195, 3.802592], [7.90382, 1.5195, 9.354408], [10.870323, 0.0, 1.141052], [9.44991, 0.0, 6.71609], [7.991613, -0.0, 12.276698], [4.794574, 1.5195, 1.23989], [3.358152, 1.5195, 6.709906], [14.308315, 1.5195, 12.22895], [12.243757, 0.0, 4.403445], [10.828417, -0.0, 9.959736], [6.081516, 1.5195, 4.40963], [4.694489, 1.5195, 9.998148], [9.767565, -0.0, 17.27784], [8.549572, 0.0, 22.943327], [3.961136, 1.5195, 17.252263], [14.913292, 1.5195, 22.920293], [13.669008, 0.0, 18.176952], [12.41561, -0.0, 23.835423], [7.698973, 1.5195, 18.160608], [6.453944, 1.5195, 23.837358], [5.632007, 0.0, 19.298849], [16.630622, 0.0, 24.939479], [11.420831, 1.5195, 18.967153], [10.185869, 1.5195, 24.653387], [10.646618, -0.0, 14.270787], [9.346836, 0.0, 19.826834], [8.113804, 0.0, 25.489262], [4.776595, 1.5195, 14.332267], [15.812012, 1.5195, 20.158529], [14.547893, 1.5195, 25.822941], [14.866195, -0.0, 15.35065], [13.563835, 0.0, 20.94873], [12.348884, 0.0, 26.644458], [8.467942, 1.5195, 15.256622], [7.27987, 1.5195, 20.965074], [6.023291, 1.5195, 26.63685], [6.377443, -0.0, 16.169103], [5.182608, 0.0, 21.845777], [16.137991, 0.0, 27.406502], [12.304861, 1.5195, 16.240827], [11.072888, 1.5195, 21.868811], [9.829072, 1.5195, 27.575606], [15.80941, 0.0, 18.611842], [14.529383, -0.0, 24.276903], [9.531522, 1.5195, 18.409439], [8.299364, 1.5195, 24.079942], [12.763933, 0.0, 14.928481], [11.423433, 0.0, 20.513841], [10.20098, -0.0, 26.219887], [6.603337, 1.5195, 15.026358], [5.447321, 1.5195, 20.716244], [16.447664, 1.5195, 26.306277], [6.807685, -0.0, 17.91869], [5.574561, 0.0, 23.588487], [12.810601, 1.5195, 17.874808], [11.557203, 1.5195, 23.521308], [9.362198, -0.0, 15.549143], [8.157619, 0.0, 21.200617], [6.91971, 0.0, 26.84172], [3.495433, 1.5195, 15.574879], [14.428978, 1.5195, 21.267796], [13.202738, 1.5195, 27.008428]]}}, "run_times": ["r²SCAN relaxation of a strained layer in the DFT code, 2 runs (20 atoms): 18 to 19 s each on 16 vCPUs (AMD EPYC).", "r²SCAN bands and permittivity of a strained layer in the DFT code, 2 runs (20 atoms): 69 to 83 s each on 16 vCPUs (AMD EPYC, Intel Xeon).", "r²SCAN, HSE06, dielectric-dependent hybrid and spin–orbit levels of a strained layer in the DFT code, 2 runs (20 atoms): 45 to 55 s each on 16 vCPUs (AMD EPYC).", "r²SCAN relaxation of the superlattice (100 atoms): 78 s on 16 vCPUs (AMD EPYC)."]}